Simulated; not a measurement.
{"formula": "GeNb(PO4)3", "space_group": "R3c", "property": "Pockels effect", "method": {"name": "r²SCAN perturbation theory for χ⁽²⁾, the Raman tensors, the Born charges and the vibrations at Γ, in a clamped cell at 0 K and at low optical frequency", "program": "The DFT code, with our own scripts for combining those by Veithen, Gonze and Ghosez's formula", "known_error": "In our tests of χ⁽²⁾, from which the electrons' part follows, on 17 crystals with gaps over 1.5 eV in r²SCAN, a main entry was typically 15% from the one measured with infrared light and at worst 3 times it, in NaNO₂, and small entries were far rougher."}, "notes": ["The electrons' response keeps r²SCAN's own gap, which is about 3.6 eV on its k-mesh, though a mesh can miss the band edges. The electrons' part of r doesn't rest on the vibrations, and is given for its own best directions.", "The remaining notes are on the crystal's structure and ground state.", "In a wide-gap oxide of Ti, V, Nb, Ta, Mo or W, the gap in r²SCAN is typically 0 to 15% below the measured edge of absorption, by our tests."], "structure": {"cell": {"a": 8.474, "c": 21.699}, "sites": [["Ge", "6a", 0, 0, -0.0007], ["Nb", "6a", 0, 0, 0.2169], ["P", "18b", 0.0231, 0.2924, 0.104], ["O", "18b", 0.0166, 0.2045, 0.7625], ["O", "18b", 0.0523, 0.2049, 0.0472], ["O", "18b", 0.1606, 0.4732, 0.828], ["O", "18b", 0.193, 0.4747, 0.1131]], "relaxed_in": "r²SCAN", "starting_structure": "a calculated one from the Materials Project"}, "values": {"largest_r_pm_per_V": null, "largest_n3r_pm_per_V": null, "largest_n3r_over_the_permittivity_along_the_field_pm_per_V": null, "largest_electrons_part_pm_per_V": 1.32, "refractive_indices_for_light_polarised": {"across c": 1.776, "along c": 1.737}}, "ground_state": {"method": "r²SCAN", "program": "dft", "energy_above_hull_meV_per_atom": 1, "magnetic_order": "none"}, "notes_on_the_results": {"notes": ["No r is given. A vibration at Γ is imaginary, at 41i cm⁻¹, so in r²SCAN the crystal would distort, unless zero-point motion or heat holds it. The ions' response is given only at a minimum. That vibration's kinetic energy is 97% O. Moving the atoms along the vibration at 41i cm⁻¹ would lower the space group to R3."]}, "run_times": {"this_property": ["r²SCAN DFPT Raman tensors and χ⁽²⁾ with their ground state (34 atoms, 2×2×2 k-mesh, further k-points of its own for the field's response): 1.8 min on 16 vCPUs (Intel Xeon).", "r²SCAN DFPT Γ-point phonons, permittivity and Born charges with their ground state (34 atoms, 3×3×3 k-mesh, further k-points of its own for the field's response): 66 s on 16 vCPUs (AMD EPYC).", "Together these used 46 vCPU-minutes."]}}